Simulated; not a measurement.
{"formula": "YAsSe4", "space_group": "P-1", "property": "one free layer's structure and bands, and the energy to peel it off the crystal", "method": {"name": "r²SCAN+rVV10, with HSE06 for the gap that is marked so", "program": "dft", "known_error": "In our tests its exfoliation energies lay within the wide scatter of measurements for three crystals and 35% under the one measurement for a fourth, the gaps of 11 monolayers were on average a fifth narrower than tunnelling spectra give on a substrate (which itself narrows them), and the ionisation energies of three dichalcogenides were within 0.15 eV of the usual values on a substrate, so that with the narrow gaps their affinities came out 0.4 to 0.6 eV too large, while wide-gap BN's ionisation energy was 1.5 eV too small. Those tests were all without HSE06."}, "notes": ["The layer's values leave out spin–orbit coupling.", "The shortest contact between the crystal's layers is Se–Se.", "The layer was relaxed with about 14 Å of vacuum between its images, keeping its symmetry, and wasn't tested for distortions or unstable vibrations. Its cell is converged to about 0.3% by its stress, with any steps made between relaxations in fixed cells.", "The space group and the ground state are the bulk crystal's, as are the sizes of the errors in the later notes, though their warnings about the method hold for the layer too."], "caution": "Some of these results are doubtful; see the notes after them.", "structure": {"free_layer": {"layer_group_in_its_standard_setting": "p-1", "cell": {"a": 6.801, "b": 6.936, "gamma": 98.86}, "columns": ["element", "x", "y", "height_Å"], "atoms": [["Y", 0.2055, 0.7921, -0.457], ["Y", 0.7945, 0.2079, 0.457], ["As", 0.6956, 0.7494, -1.495], ["As", 0.3044, 0.2505, 1.495], ["Se", 0.4191, 0.7195, -2.808], ["Se", 0.9413, 0.0173, -1.914], ["Se", 0.8917, 0.502, -1.716], ["Se", 0.4009, 0.218, -0.732], ["Se", 0.5991, 0.7821, 0.732], ["Se", 0.1083, 0.498, 1.716], ["Se", 0.0587, 0.9827, 1.914], ["Se", 0.5809, 0.2805, 2.808]], "relaxed_in": "r²SCAN+rVV10"}, "bulk_crystal": {"cell": {"a": 6.843, "b": 6.978, "c": 7.058, "alpha": 83.64, "beta": 88.18, "gamma": 80.56}, "sites": [["Y", "2i", 0.2062, 0.1982, 0.0683], ["As", "2i", 0.3092, 0.7707, 0.7927], ["Se", "2i", 0.0672, 0.0501, 0.7336], ["Se", "2i", 0.1104, 0.5332, 0.7601], ["Se", "2i", 0.412, 0.2591, 0.3959], ["Se", "2i", 0.4028, 0.772, 0.1101]], "relaxed_in": "r²SCAN+rVV10", "starting_structure": "a calculated one from the Alexandria database"}}, "values": {"exfoliation_energy_meV_per_Å2": 16.2, "exfoliation_energy_meV_per_atom": 64, "layer_band_gap_eV": 1.23, "layer_gap_is_direct": true, "layer_valence_top_at": "Γ", "layer_conduction_bottom_at": "Γ", "layer_band_gap_hse06_eV": 1.78, "layer_ionisation_energy_eV": 6.32, "layer_electron_affinity_eV": 5.09, "layer_magnetic_order": "none", "layer_thickness_between_outermost_nuclei_Å": 5.62, "layer_strain_when_freed_percent": {"least": -1.0, "greatest": 0.0}, "layer_spacing_in_the_crystal_Å": 7.01, "shortest_contact_between_layers_Å": 3.62}, "ground_state": {"method": "r²SCAN+rVV10", "program": "dft", "energy_above_hull_meV_per_atom": 97, "magnetic_order": "none"}, "notes_on_the_results": {"notes": ["Where the edges lie is less sure than the gap, since other valleys may come close.", "In HSE06, by the DFT code, at the same positions and without spin–orbit coupling, the layer's gap is 1.78 eV, direct or nearly so. The crystal's gap in HSE06 is 1.33 eV.", "The remaining notes are on the crystal's structure and ground state.", "At its size, the gap in r²SCAN+rVV10 is typically 20 to 40% too narrow, by our tests, and can be under half the real one."]}, "run_times": {"this_property": ["r²SCAN+rVV10 single point, 12 runs (12 atoms): from 8 s to 16 s (both of those: 150 k-points) on 16 vCPUs, summing to 2.6 min.", "r²SCAN+rVV10 single point (12 atoms, 16 k-points, cell with vacuum): 13 s on 4 vCPUs (AMD EPYC).", "r²SCAN+rVV10 relaxation in a fixed cell, 5 runs (12 atoms, 25 k-points, cell with vacuum): from 10 s (5 steps) to 20 s (7 steps) on 16 vCPUs (AMD EPYC), summing to 71 s.", "r²SCAN+rVV10 single point with band energies, 2 runs (12 atoms, 16 k-points, cell with vacuum): 12 s (bands at 14 k-points) and 21 s (bands at 60 k-points) on 16 vCPUs.", "HSE06 single point with band energies, 2 runs (12 atoms, bands at 2 k-points): 21 s (9 k-points, cell with vacuum) and 28 s (48 k-points) on 32 vCPUs (Intel Xeon).", "Together these used 96 vCPU-minutes."]}}